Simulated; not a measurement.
{"formula": "Ta4SiSe8", "space_group": "F-43m", "property": "optical response and colour of a metal", "method": {"name": "r²SCAN", "program": "dft", "known_error": "In our tests on 21 metals, its reflectance near 633 nm missed the measured one by 4 percentage points in the median, but by 19 to 28 in copper, TiN and AuAl₂, and in an earlier test by 38 in VN."}, "notes": ["The spectrum is that of independent particles, without local fields or spin–orbit coupling. The free electrons' damping isn't calculated, but taken as 0.1 eV. The transitions between bands are smeared by 0.1 eV, and their lifetimes, which would smooth peaks and dips, are left out.", "A reflectance is a flat surface's at normal incidence, and the colour is that of its mirror reflection in daylight. They and ε are means over polarisations. The film is free-standing and has that mean ε, and the sunlight is AM1.5G. The sphere is far smaller than the wavelength, and a value for a range is a mean over photon energy. The dip is the lowest clear local minimum from 390 to 750 nm, and its place is only rough.", "The lowest plasmon is taken as the first energy at which ε₁ rises through zero with an ε₂ under 2, or under 5 if that zero is sharp. The strongest peak of energy loss can lie far higher."], "structure": {"cell": {"a": 10.399}, "sites": [["Ta", "16e", 0.3988, 0.3988, 0.3988], ["Si", "4a", 0, 0, 0], ["Se", "16e", 0.1327, 0.1327, 0.1327], ["Se", "16e", 0.6362, 0.6362, 0.6362]], "relaxed_in": "r²SCAN", "starting_structure": "a guess, made by putting other elements into a structure that a learned potential had relaxed, and scaling its cell"}, "values": {"unscreened_plasma_energy_of_free_electrons_eV": 1.42, "lowest_plasmon_eV": 0.71, "interband_onset_eV": null, "width_of_clear_window_above_plasmon_eV": 0.0, "reflectance_percent": {"450 nm": 35, "550 nm": 33, "633 nm": 37, "650 nm": 38}, "permittivity_at_633_nm": {"ε1": 9.4, "ε2": 10}, "dip_in_reflectance": {"wavelength_nm": 390, "reflectance_percent": 25}, "interband_ε2": {"0.5 eV": 5.4, "0.75 eV": 1.2, "1 eV": 8.4, "1.25 eV": 6.1, "1.5 eV": 1.6, "2 eV": 9.4, "3 eV": 6.9, "5 eV": 10}, "colour_CIELAB": {"L*": 65, "a*": 3, "b*": -1, "C*": 4}, "sunlight_absorbed_by_an_opaque_piece_percent": 67, "daylight_through_a_10_nm_film_percent": 44, "absorption_of_a_small_sphere_in_water_um2_per_um3": {"400 to 700 nm": 11, "700 to 1350 nm": 4.0}, "mean_interband_ε2_from_800_to_2500_nm": 4.6}, "ground_state": {"method": "r²SCAN", "program": "dft", "energy_above_hull_meV_per_atom": 130, "magnetic_order": "none"}, "notes_on_the_results": {"notes": ["With the transitions between bands, the lowest plasmon lies at 0.71 eV, where the mean ε₁ rises through zero and ε₂, with the free electrons' part, is 1.9.", "Up to 8 eV, the mean ε₂ of the transitions between bands has local peaks of 12 at 1.1 eV, 10 at 1.9 eV, 10 at 2.7 eV and 13 at 6.1 eV. It is already over 1 at 0.3 eV, the lowest energy that is looked at, so no onset is given. It is over 1 at the plasmon, so no clear window, in which it would stay under 1, opens there.", "Between 0.5 and 5 eV, a small sphere of it in water absorbs with its most prominent peak at 0.66 eV, where its cross-section for each volume is 27 μm² per μm³ and ε is −3.0 + 2.5i. The sphere's plasmon needs ε₁ near −3.5 and a small ε₂."]}, "run_times": {"this_property": ["r²SCAN single point with independent-particle optics (13 atoms, 6×6×6 k-mesh, 195 bands, k·p interpolation between the k-points): 63 s on 4 vCPUs (AMD EPYC)."]}}